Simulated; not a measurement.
{"formula": "Cr2O2(PO4)(P2O7)", "space_group": "P2_1/c", "property": "orbital make-up of the electronic states", "method": {"name": "r²SCAN+U (U = 1 eV on Cr), with Löwdin's projections of the states", "program": "our DFT code", "known_error": "In our tests on eleven compounds of Cr to Ni, VASP's U, which acts on other orbitals than our DFT code's, gave the d states 1 to 9 points more of the valence edge, in one made the lowest empty state another band's, and moved the d states' centre up by up to 0.4 eV and the anion's p down by up to 0.6 in the five where those were compared, while another choice of orbitals often changes a share by 10 to 60% of itself."}, "notes": ["Our DFT code projects the states on free atoms' orbitals, made orthogonal by Löwdin's method, and our own script averages over energy, so counts and shares are approximate.", "A shell's centre is the mean energy of the middle 80% of its filled states, over all its element's atoms, and its marks are the means around their 10% and 90% points. Its count includes its share of the bonds, so a formally empty shell has one too.", "What a shell has below the lowest energy that is counted, as in the 2s bands of N, O and F, is left out, so its count can be short.", "Energies are from the Fermi level, and states are counted down to −12 eV. A shell may have gaps between its marks, so its centre is a mean and needn't be a level. Weight in a distant band can pull a mark far out, and the centre too.", "The U lowers the filled states of the shell that it acts on and raises the empty ones, so these figures depend on its size.", "Densities of states are of both spins, and are converged to about 5%, except beside narrow peaks and in dips. Those at the Fermi level are averaged over about 0.1 eV, so beside a steep edge they take in its tail.", "The rest of the states lies in shells that aren't named, such as most elements' outer s, or in no orbital, as between the atoms. Most metals' empty p shells aren't projected on, so their neighbours' counts and shares take in part of that weight.", "The remaining notes are on the crystal's structure and ground state.", "r²SCAN+U can choose the wrong magnetic order, or give one to a crystal that really has none."], "caution": "The crystal's structure or ground state is in some doubt; see the notes after the results.", "values": {"filled_shells": {"Cr 3d": {"electrons_per_atom": 3.9, "centre_eV": -4.31, "lower_mark_eV": -6.7, "upper_mark_eV": -1.3}, "P 3p": {"electrons_per_atom": 1.0, "centre_eV": -5.52, "lower_mark_eV": -8.1, "upper_mark_eV": -2.3}, "O 2p": {"electrons_per_atom": 4.8, "centre_eV": -3.34, "lower_mark_eV": -6.9, "upper_mark_eV": -0.9}}, "states_at_the_fermi_level_per_eV_per_atom": 0.14, "mean_states_per_eV_per_atom_in_ranges_from_the_fermi_level": {"−1.5 to 0 eV": 0.55, "−0.3 to 0 eV": 0.18, "0 to 0.3 eV": 0.17, "0 to 1.5 eV": 0.044}, "shares_at_the_fermi_level_percent": {"O 2p": 64, "Cr 3d": 32, "P 3p": 1, "the rest": 3}, "states_at_the_fermi_level_per_eV_per_atom_of_its_element": {"Cr 3d": 0.42, "P 3p": 0.004, "O 2p": 0.13}}, "structure": {"cell": {"a": 6.114, "b": 21.396, "c": 8.427, "beta": 125.98}, "sites": [["Cr", "4e", 0.0562, 0.0635, 0.2878], ["Cr", "4e", 0.2418, 0.7116, 0.956], ["P", "4e", 0.0392, 0.5827, 0.6514], ["P", "4e", 0.1459, 0.2044, 0.4231], ["P", "4e", 0.4805, 0.1024, 0.2099], ["O", "4e", 0.011, 0.7369, 0.6937], ["O", "4e", 0.0259, 0.0195, 0.7997], ["O", "4e", 0.0637, 0.1506, 0.2764], ["O", "4e", 0.0727, 0.1896, 0.5651], ["O", "4e", 0.1514, 0.5746, 0.5337], ["O", "4e", 0.2041, 0.6223, 0.8313], ["O", "4e", 0.2107, 0.0541, 0.5102], ["O", "4e", 0.2516, 0.1161, 0.9858], ["O", "4e", 0.2882, 0.7231, 0.5469], ["O", "4e", 0.2958, 0.5679, 0.2794], ["O", "4e", 0.3636, 0.0589, 0.286], ["O", "4e", 0.4432, 0.6669, 0.1972], ["O", "4e", 0.4504, 0.2143, 0.5482]], "relaxed_in": "r²SCAN+U (U = 1 eV on Cr)", "starting_structure": "a calculated one from the Alexandria database"}, "ground_state": {"method": "r²SCAN+U", "program": "our DFT code", "energy_above_hull_meV_per_atom": 97, "magnetic_order": "ferromagnetic"}, "notes_on_the_results": {"notes": ["Within 1.5 eV of the Fermi level the density of states, per eV and atom and averaged over about 0.1 eV, is highest (0.88) at −1.10 eV. Unaveraged, it is under 0.002, as in a gap or a very light band, from about +0.33 to +1.43 eV.", "The remaining notes are on the crystal's structure and ground state.", "The electrons with a U may settle in several states, and this is the lowest that a search found in this cell.", "The ground state's Fermi level lies about 0.3 eV below a gap of about 1.1 eV, with 4 holes between them for every 72 atoms.", "The crystal comes out as a metal with its U, which suits insulators: a U favours moments, and an order of charges or orbitals that would open a gap can be missed."]}, "run_times": {"this_property": ["Our DFT code, r²SCAN+U single point with density of states (72 atoms, 90 k-points, 330-point k-mesh for the density of states, spin-polarised): 21 min on 16 vCPUs (AMD EPYC)."]}}